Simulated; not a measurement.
{"material": "amorphous SiO₂/largely crystalline HfO₂ with an oxide layer of 50% La and 50% Sm", "family": "dipole layers between amorphous silica and largely crystalline hafnia", "design": {"dopant": "La", "codopant": "Sm", "share": 50}, "added_cations_1e14_per_cm2": {"La": 3.63, "Sm": 3.63}, "method": "Learned potentials made this structure. NEP89 quenched the two films, and PET-MAD relaxed them, and then, with every mass set to 25 u, melted the middle of the stack at 5000 K, held it at 3200 K for 4.5 ps, cooled it to 1400 K in 9 ps and then to 100 K, and relaxed it. r²SCAN in our DFT code at 500 eV (PAW, Γ point, dipole correction) then relaxed it for up to 12 steps, towards 0.12 eV/Å. Atoms tagged 0 stayed where the potentials put them, and those tagged 2 moved as one body. The undoped stacks' and crystalline oxides' values were calculated beforehand in our DFT code, with the same PAW files. A threshold shift is the vacuum step of a blank, which is the same stack with a layer of HfO₂, less this stack's. The learned potential is poor for open 4f shells, so it melted Y in place of Sm, and only the DFT relaxation tells the two apart. There Sm is trivalent, with its 4f electrons held in the core, so their levels are left out of the gap.", "check_against_measurements": "This method missed its check: for six elements, differences between mean shifts were 0.32 V off, where 0.25 was allowed and predicting no change gives 0.44. That supports a large change's direction, and not its size. The other quantities are unchecked. No measured shift was compared for Sm.", "limits": "There is no silicon channel, gate metal or fixed charge, and the layer was put at the interface by hand. The potentials have no explicit long-range electrostatics. PET-MAD's energies favour large dipoles more than r²SCAN's do, so it probably exaggerates differences between layers. The slab's free faces can set its gap. The melt's height is fixed by an assumed volume for each oxide, which the added thickness mostly repeats.", "note": "This is one small glass. Its step scatters from glass to glass by 0.6 to 1.2 V, depending on the layer, so only the mean of many is a prediction. A state's shares are as our DFT code divides it among the atoms, and another division would give other shares.", "caution": "Some of these results are doubtful; see the notes after them.", "zero_of_the_shifts": "The blank only adds HfO₂ to HfO₂, which should shift nothing, yet its vacuum step lies 0.26 ± 0.05 V from that of the stack with no layer, for an unknown cause. So the zero of these shifts is unsure by about that much, and those from the blank were mostly more negative than the measured ones.", "threshold_shift_of_all_cells_V": {"mean": -0.546, "standard_error": 0.072, "cells": 128, "mean_from_the_stack_with_no_layer": -0.282}, "r2SCAN": {"vacuum_step_hafnia_less_silica_eV": 0.025, "slab_gap_eV": 3.523, "highest_filled_state_shares": {"Si": 0.0, "O": 0.95, "Hf": 0.05, "La": 0.0, "Sm": 0.0}, "lowest_empty_state_shares": {"Si": 0.24, "O": 0.52, "Hf": 0.0, "La": 0.2, "Sm": 0.03}, "threshold_shift_V": -0.646, "largest_force_left_eV_per_angstrom": 0.049, "dopants": {"La": {"effective_coordination_number": 5.35, "oxygen_bond_angstrom": 2.428, "share_of_its_oxygens_on_Si": 0.57, "share_of_its_oxygens_on_Hf": 0.52}, "Sm": {"effective_coordination_number": 5.32, "oxygen_bond_angstrom": 2.308, "share_of_its_oxygens_on_Si": 0.63, "share_of_its_oxygens_on_Hf": 0.37}}, "Si_O_Si_bridges": 40, "oxygens_on_one_Si": 16, "O_O_bonds": 0}, "structure_from_the_learned_potentials": {"cell_angstrom": [10.5, 10.5, 30.0], "elements": "Si O O Si Si O O O O Si O O O Si O Si O Si O O O O Si O Si Si Si Si O O Si O O O Si Si Si Si O O O O Si O O O Si O O O O O O O O Si O O O O O O O O O Si O Si O Si O Si O O O Hf O O Hf O Hf Hf Hf O O Hf Hf O Hf O O O Hf O Hf O O O O O Hf Hf O O Hf O Hf O O O O O O Hf Hf O O Hf O O O O O Hf O Hf O O O Hf O Hf O O O Hf Hf O O Hf O O O O O O La O La O La Sm O O O O La O O Sm Sm O Sm O", "tags": "01111010111010101101110001110011001101001000010100111111110111100010000121221121212121122221121111212221221111211112212212112222221221121211212111111111111111111111", "positions_angstrom": [[6.169, 8.598, 8.715], [0.411, 1.934, 14.298], [9.335, 3.146, 9.911], [9.851, 9.67, 11.01], [0.256, 3.05, 13.183], [3.147, 6.063, 6.956], [4.125, 3.526, 11.823], [7.966, 6.501, 6.213], [5.515, 7.984, 10.059], [6.883, 5.526, 12.85], [1.538, 6.349, 12.463], [3.481, 0.656, 8.376], [7.324, 0.539, 14.743], [1.668, 5.991, 7.646], [5.406, 5.047, 13.393], [1.436, 3.488, 6.347], [3.201, 9.532, 10.694], [4.232, 10.495, 11.405], [7.749, 8.847, 8.907], [10.05, 3.648, 16.419], [5.15, 0.924, 10.42], [8.664, 8.495, 11.124], [9.06, 3.06, 6.693], [9.16, 4.525, 7.337], [2.323, 1.757, 8.564], [4.688, 3.573, 13.354], [8.914, 3.965, 11.276], [1.008, 4.256, 16.751], [2.502, 4.258, 5.334], [5.231, 5.897, 5.556], [9.0, 8.036, 9.495], [5.293, 9.471, 12.251], [0.892, 1.212, 9.085], [1.892, 6.64, 9.126], [5.244, 7.89, 11.646], [0.042, 5.893, 12.806], [6.396, 6.218, 6.7], [0.181, 8.664, 13.888], [6.425, 4.864, 7.637], [9.197, 1.808, 7.726], [7.854, 5.668, 14.082], [5.918, 7.503, 7.556], [6.14, 3.351, 7.06], [2.119, 2.193, 7.011], [5.834, 2.175, 8.13], [2.823, 2.66, 9.825], [3.899, 4.96, 5.983], [9.88, 7.275, 13.425], [10.445, 3.09, 5.752], [4.702, 3.563, 6.311], [0.961, 4.81, 18.344], [3.321, 1.122, 12.208], [3.426, 3.72, 14.324], [7.398, 4.545, 11.606], [5.734, 2.405, 13.718], [2.895, 2.559, 11.446], [9.314, 2.899, 12.437], [9.37, 0.578, 10.366], [7.493, 2.953, 6.178], [5.072, 1.453, 16.037], [6.519, 7.093, 12.33], [0.009, 8.779, 9.737], [1.614, 8.422, 14.504], [9.209, 6.753, 8.544], [0.376, 6.528, 6.726], [5.028, 0.92, 8.794], [3.911, 7.154, 12.081], [9.854, 1.72, 9.208], [5.696, 10.062, 8.294], [9.309, 6.097, 7.096], [1.32, 4.409, 7.707], [6.38, 1.817, 15.129], [7.401, 10.19, 22.848], [3.558, 7.754, 18.62], [2.147, 2.455, 24.614], [5.652, 3.826, 23.139], [3.542, 5.11, 19.622], [7.421, 2.837, 15.83], [3.903, 6.41, 24.241], [2.307, 8.711, 21.055], [2.151, 3.825, 23.141], [4.745, 1.059, 18.065], [9.15, 9.076, 23.141], [5.793, 3.809, 21.003], [5.654, 5.265, 24.665], [7.408, 2.797, 20.442], [0.39, 8.345, 20.436], [7.4, 7.664, 22.657], [0.403, 6.412, 24.241], [0.398, 7.664, 22.657], [9.151, 7.706, 24.614], [6.32, 9.115, 20.78], [1.483, 0.28, 18.365], [5.653, 0.015, 24.664], [0.196, 5.048, 20.207], [0.744, 0.62, 16.563], [2.182, 3.11, 16.935], [1.492, 6.517, 20.411], [2.148, 7.705, 24.616], [0.697, 10.461, 20.26], [2.15, 9.076, 23.143], [7.403, 6.411, 24.24], [3.896, 7.664, 22.658], [7.791, 8.167, 18.689], [0.401, 1.162, 24.239], [0.401, 10.189, 22.851], [0.059, 1.755, 20.706], [9.351, 6.509, 20.318], [8.687, 1.148, 20.369], [3.937, 7.318, 15.676], [0.397, 2.413, 22.655], [5.663, 6.54, 20.269], [0.681, 2.157, 18.887], [7.459, 7.431, 20.59], [7.426, 10.22, 19.409], [9.151, 0.014, 24.665], [3.894, 2.413, 22.655], [5.537, 4.774, 19.096], [0.403, 4.94, 22.852], [2.152, 0.014, 24.665], [3.09, 1.341, 19.278], [5.648, 2.456, 24.61], [1.615, 3.603, 20.853], [3.505, 7.058, 20.436], [2.154, 5.263, 24.666], [3.902, 1.162, 24.239], [9.148, 2.456, 24.61], [3.901, 4.94, 22.851], [5.649, 7.706, 24.613], [9.151, 3.827, 23.139], [6.277, 1.399, 19.496], [7.402, 1.163, 24.238], [3.9, 10.189, 22.851], [9.319, 3.638, 20.993], [7.478, 4.049, 18.904], [5.65, 9.077, 23.14], [2.631, 3.328, 19.016], [7.397, 2.416, 22.654], [0.472, 8.796, 18.389], [8.943, 8.567, 17.076], [9.152, 5.265, 24.665], [9.021, 8.974, 21.013], [7.402, 4.942, 22.849], [9.608, 9.366, 14.911], [8.643, 0.042, 17.666], [0.198, 9.563, 12.4], [1.853, 7.524, 16.883], [5.857, 9.902, 18.057], [2.57, 1.378, 15.305], [1.454, 2.945, 12.064], [7.49, 8.872, 13.909], [2.1, 7.732, 10.83], [9.813, 6.839, 16.78], [1.679, 5.441, 15.856], [3.162, 10.437, 17.185], [0.199, 4.584, 13.757], [8.08, 5.128, 16.437], [4.581, 3.162, 18.283], [6.037, 5.831, 17.463], [9.314, 1.452, 15.976], [5.359, 7.882, 17.254], [7.295, 8.125, 15.962], [3.159, 6.075, 14.128], [9.79, 5.358, 11.443]]}, "structure_after_r2SCAN": {"cell_angstrom": [10.5, 10.5, 30.0], "elements": "Si O O Si Si O O O O Si O O O Si O Si O Si O O O O Si O Si Si Si Si O O Si O O O Si Si Si Si O O O O Si O O O Si O O O O O O O O Si O O O O O O O O O Si O Si O Si O Si O O O Hf O O Hf O Hf Hf Hf O O Hf Hf O Hf O O O Hf O Hf O O O O O Hf Hf O O Hf O Hf O O O O O O Hf Hf O O Hf O O O O O Hf O Hf O O O Hf O Hf O O O Hf Hf O O Hf O O O O O O La O La O La Sm O O O O La O O Sm Sm O Sm O", "tags": "01111010111010101101110001110011001101001000010100111111110111100010000121221121212121122221121111212221221111211112212212112222221221121211212111111111111111111111", "positions_angstrom": [[6.169, 8.598, 8.715], [0.695, 1.934, 14.144], [9.405, 3.176, 9.86], [9.93, 9.699, 10.927], [0.415, 3.094, 13.111], [3.147, 6.063, 6.956], [4.315, 3.576, 11.668], [7.966, 6.501, 6.213], [5.511, 8.002, 10.04], [7.044, 5.592, 12.732], [1.694, 6.242, 12.423], [3.481, 0.656, 8.376], [7.587, 0.56, 14.552], [1.668, 5.991, 7.646], [5.609, 5.04, 13.297], [1.436, 3.488, 6.347], [3.272, 9.64, 10.7], [4.316, 10.571, 11.418], [7.749, 8.847, 8.907], [10.359, 3.674, 16.351], [5.222, 0.974, 10.404], [8.78, 8.495, 11.097], [9.06, 3.06, 6.693], [9.16, 4.525, 7.337], [2.323, 1.757, 8.564], [4.929, 3.547, 13.186], [9.041, 4.001, 11.234], [1.32, 4.276, 16.643], [2.502, 4.258, 5.334], [5.231, 5.897, 5.556], [9.031, 8.067, 9.453], [5.382, 9.534, 12.233], [0.892, 1.212, 9.085], [1.892, 6.64, 9.126], [5.33, 7.959, 11.635], [0.178, 5.895, 12.782], [6.396, 6.218, 6.7], [0.432, 8.725, 13.789], [6.425, 4.864, 7.637], [9.197, 1.808, 7.726], [8.065, 5.794, 13.906], [5.918, 7.503, 7.556], [6.14, 3.351, 7.06], [2.119, 2.193, 7.011], [5.834, 2.175, 8.13], [2.878, 2.686, 9.771], [3.899, 4.96, 5.983], [10.11, 7.345, 13.345], [10.445, 3.09, 5.752], [4.702, 3.563, 6.311], [1.331, 4.891, 18.203], [3.427, 1.23, 12.209], [3.682, 3.606, 14.177], [7.523, 4.59, 11.497], [6.014, 2.397, 13.472], [3.019, 2.659, 11.393], [9.466, 2.918, 12.37], [9.357, 0.6, 10.352], [7.493, 2.953, 6.178], [5.396, 1.528, 15.856], [6.625, 7.147, 12.237], [0.006, 8.87, 9.582], [1.899, 8.49, 14.301], [9.209, 6.753, 8.544], [0.376, 6.528, 6.726], [5.028, 0.92, 8.794], [4.013, 7.214, 12.057], [9.854, 1.72, 9.208], [5.696, 10.062, 8.294], [9.309, 6.097, 7.096], [1.32, 4.409, 7.707], [6.675, 1.865, 14.905], [7.799, 10.349, 22.673], [3.828, 7.896, 18.513], [2.545, 2.614, 24.439], [6.05, 3.985, 22.963], [3.918, 5.225, 19.427], [7.7, 2.92, 15.57], [4.301, 6.569, 24.066], [2.687, 8.845, 20.886], [2.549, 3.984, 22.966], [5.133, 1.175, 17.921], [9.548, 9.236, 22.966], [6.202, 3.978, 20.83], [6.052, 5.424, 24.49], [7.802, 2.927, 20.28], [0.762, 8.454, 20.292], [7.798, 7.824, 22.482], [0.801, 6.57, 24.066], [0.796, 7.822, 22.482], [9.549, 7.865, 24.439], [6.674, 9.214, 20.647], [1.891, 0.349, 18.239], [6.051, 0.174, 24.489], [0.585, 5.17, 20.067], [1.143, 0.638, 16.438], [2.525, 3.165, 16.785], [1.876, 6.637, 20.252], [2.546, 7.864, 24.441], [1.061, 10.556, 20.106], [2.548, 9.234, 22.967], [7.801, 6.57, 24.065], [4.294, 7.822, 22.483], [8.12, 8.244, 18.56], [0.799, 1.321, 24.064], [0.799, 10.348, 22.676], [0.454, 1.858, 20.554], [9.734, 6.634, 20.181], [9.079, 1.284, 20.227], [4.21, 7.389, 15.59], [0.795, 2.572, 22.48], [6.022, 6.685, 20.019], [1.08, 2.226, 18.74], [7.832, 7.52, 20.444], [7.811, 10.339, 19.32], [9.549, 0.174, 24.489], [4.292, 2.572, 22.48], [5.906, 4.866, 18.917], [0.801, 5.1, 22.676], [2.55, 0.173, 24.49], [3.484, 1.447, 19.143], [6.046, 2.615, 24.435], [2.005, 3.731, 20.682], [3.878, 7.171, 20.307], [2.552, 5.422, 24.491], [4.3, 1.321, 24.064], [9.546, 2.615, 24.435], [4.299, 5.099, 22.676], [6.047, 7.865, 24.438], [9.549, 3.986, 22.964], [6.654, 1.52, 19.388], [7.8, 1.322, 24.062], [4.298, 10.348, 22.676], [9.709, 3.773, 20.826], [7.861, 4.137, 18.707], [6.048, 9.236, 22.965], [3.018, 3.426, 18.853], [7.795, 2.574, 22.479], [0.816, 8.868, 18.234], [9.305, 8.623, 16.986], [9.55, 5.424, 24.489], [9.376, 9.108, 20.824], [7.8, 5.101, 22.674], [9.902, 9.452, 14.817], [9.044, 0.085, 17.597], [0.375, 9.579, 12.246], [2.172, 7.526, 16.805], [6.295, 10.067, 17.908], [2.914, 1.372, 15.152], [1.594, 3.124, 11.97], [7.74, 8.864, 13.82], [2.126, 7.796, 10.861], [10.143, 6.892, 16.66], [1.927, 5.459, 15.708], [3.576, 10.503, 17.07], [0.252, 4.596, 13.751], [8.399, 5.178, 16.272], [4.958, 3.261, 18.102], [6.394, 5.875, 17.264], [9.622, 1.473, 15.863], [5.701, 7.999, 17.196], [7.669, 8.166, 15.851], [3.412, 6.047, 14.042], [9.918, 5.388, 11.408]]}, "notes_on_the_results": {"known_limit": "Where our DFT code holds a lanthanide's 4f shell in the core, it uses pslibrary's PAW files with an added f projector. That projector was set by agreement with VASP, so a repeat in VASP isn't wholly independent. "}, "run_times": ["melt and quench of 2 cells with the learned potential PET-MAD, 64 runs (164 atoms): 2,513 to 6,662 s each on 4 vCPUs (AMD EPYC, Intel Xeon).", "r²SCAN relaxation in our DFT code, 128 runs (164 atoms): 166 to 1,082 s each on 16 vCPUs (AMD EPYC, Intel Xeon).", "HSE06 single point in our DFT code, 4 runs (164 atoms): 564 to 1,004 s each on 16 vCPUs (AMD EPYC, Intel Xeon)."]}